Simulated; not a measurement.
{"formula": "Ca6Ni5O15", "space_group": "P2_1", "property": "relaxed structure and formation energy", "method": {"name": "r²SCAN+U (U = 2.4 eV on Ni)", "program": "dft", "known_error": "On oxides and halides with a U in our tests, it missed measured formation enthalpies by 0.03 eV per atom and volumes by 1% on average. Its competing phases and elements may have used any of our builds. Put on one zero, their energies agreed within 0.13 meV per atom in nine of ten, but about one magnetic run in fifty ended in another state."}, "notes": ["A learned potential took the relaxation's first steps, and DFT finished it. No distortion of lower symmetry was looked for, except any that an order of spins or orbitals brings, so the crystal may be unstable against one.", "The hull is built from a list of measured and predicted phases of these elements, in the same method. Most of those were relaxed by a learned potential and then loosely by DFT, which in a few left the potential's cell as it was.", "The energies of the metals with a U, and of O₂, F₂ and Cl₂, each have a shift that is fitted to measured formation enthalpies.", "A label such as Ca1 counts that element's sites, in the structure's order.", "The formation energy is relative to fcc Ca, Ni's fitted energy and O₂'s fitted energy.", "In our tests on oxides, the gap in r²SCAN with a U missed measured ones by 0.5 eV on average, and was about as often too wide as too narrow.", "r²SCAN+U can choose the wrong magnetic order, or give one to a crystal that really has none.", "With a U, an order of the d orbitals can distort a crystal far more than it really does."], "caution": "Some of these results are doubtful; see the notes after them.", "values": {"formation_energy_eV_per_atom": -2.005, "energy_above_hull_meV_per_atom": 30, "band_gap_eV": 1.08, "gap_is_direct": false, "least_direct_gap_eV": 1.12, "density_g_per_cm3": 4.34, "volume_Å3_per_atom": 11.4, "magnetic_order": "antiferromagnetic", "kind_of_order_is_decided_in_this_method": false, "net_moment_μB_per_formula_unit": 0.0, "dimensions_of_bonding": 3, "is_polar": true, "nearest_neighbours_Å": {"Ni–O": 1.85, "Ca–O": 2.28}, "neighbours": {"Ca1, Ca4 and Ca5": "8 O at 2.31 to 2.78 Å [2 more O at 3.27 to 3.36 Å]", "Ca2, Ca3 and Ca6": "8 O (6 at 2.28 to 2.47 and 2 at 2.82 to 2.91 Å) [2 more O at 3.37 to 3.45 Å]", "Ni1, Ni2 and Ni3": "6 O at 1.85 to 1.91 Å [NiO₆ octahedron, angles 81 to 110°]", "Ni4 and Ni5": "6 O at 1.87 to 2.08 Å [NiO₆ octahedron, uneven bonds, angles 80 to 104°]", "O1, O2, O5, O6, O7 and O8": "2 Ni at 1.85 to 1.88 Å (82 to 83° apart) and 2 Ca at 2.31 to 2.35 Å", "O3, O4, O10 and O14": "2 Ni at 1.89 to 2.05 Å (77 to 81° apart) and 4 Ca at 2.30 to 2.91 Å", "O9 and O13": "2 Ni at 1.89 to 2.06 Å (77 to 81° apart) and 4 Ca (2 at 2.28 to 2.45 and 2 at 2.75 to 2.91 Å)", "O11, O12 and O15": "2 Ni at 1.87 to 2.08 Å (78 to 81° apart) and 4 Ca at 2.42 to 2.56 Å"}, "shortest_distances_of_other_pairs_Å": {"Ni–Ni": 2.46, "Ca–Ni": 3.04, "Ca–Ca": 3.38}, "lowest_mixture_of_other_formulas": [{"formula": "Ca3Ni2O6", "space_group": "R-3c", "share_of_atoms": 0.502, "formation_energy_eV_per_atom": -2.285, "structure_is_by_analogy": true}, {"formula": "CaO2", "space_group": "C2/c", "share_of_atoms": 0.281, "formation_energy_eV_per_atom": -2.259, "structure_is_from": "OQMD"}, {"formula": "Ni7O8", "space_group": "Fm-3m", "share_of_atoms": 0.216, "formation_energy_eV_per_atom": -1.166, "structure_is_from": "our own calculations"}], "energy_above_that_mixture_meV_per_atom": 30}, "structure": {"cell": {"a": 6.655, "b": 9.138, "c": 9.783, "beta": 95.17}, "sites": [["Ca", "2a", 0.001, 0, 0.2449], ["Ca", "2a", 0.1857, 0.3003, 0.099], ["Ca", "2a", 0.1928, 0.8047, 0.5918], ["Ca", "2a", 0.3554, 0.969, 0.9243], ["Ca", "2a", 0.3571, 0.475, 0.4283], ["Ca", "2a", 0.4953, 0.3386, 0.7556], ["Ni", "2a", 0.0004, 0.6485, 0.2513], ["Ni", "2a", 0.1976, 0.6427, 0.0511], ["Ni", "2a", 0.2028, 0.1513, 0.5512], ["Ni", "2a", 0.3989, 0.1534, 0.3499], ["Ni", "2a", 0.4034, 0.6446, 0.8533], ["O", "2a", 0.0738, 0.6216, 0.4395], ["O", "2a", 0.0766, 0.1215, 0.9356], ["O", "2a", 0.1517, 0.249, 0.3805], ["O", "2a", 0.1531, 0.7393, 0.8777], ["O", "2a", 0.1581, 0.2952, 0.679], ["O", "2a", 0.1644, 0.7903, 0.18], ["O", "2a", 0.2101, 0.5282, 0.2076], ["O", "2a", 0.2167, 0.0318, 0.7055], ["O", "2a", 0.2606, 0.4771, 0.9466], ["O", "2a", 0.2785, 0.9949, 0.4393], ["O", "2a", 0.3405, 0.0615, 0.1566], ["O", "2a", 0.3402, 0.5704, 0.6726], ["O", "2a", 0.4676, 0.7027, 0.0377], ["O", "2a", 0.473, 0.2139, 0.55], ["O", "2a", 0.4928, 0.3166, 0.2603]], "relaxed_in": "r²SCAN+U (U = 2.4 eV on Ni)", "before_relaxation": {"source": "a guess, made by putting other elements into another crystal's structure, and relaxing or resizing it with learned potentials", "space_group": "R32", "cell": {"a": 9.123, "c": 12.296}, "sites": [["Ca", "9d", 0.6448, 0, 0], ["Ca", "9e", 0.3099, 0, 0.5], ["Ni", "3a", 0, 0, 0], ["Ni", "6c", 0, 0, 0.2004], ["Ni", "6c", 0, 0, 0.4004], ["O", "9e", 0.8352, 0, 0.5], ["O", "18f", 0.0239, 0.1726, 0.7034], ["O", "18f", 0.0596, 0.8847, 0.1006]]}}, "notes_on_the_results": {"notes": ["The lowest orders lie so close that the rougher and the final runs rank them differently, so the kind of order isn't decided.", "The crystal's relaxation began in space group R32 with 26 atoms in the primitive cell, and didn't keep that symmetry.", "Through their 8 O, Ca1, Ca4 and Ca5 each share faces with 4 Ca and 2 Ni, edges with 3 Ni, and corners with 8 Ca and 4 Ni. Through their 8 O, Ca2, Ca3 and Ca6 each share faces with 4 Ca and 2 Ni, edges with 2 Ca and 2 Ni, and corners with 4 Ca and 6 Ni. Through its 6 O, Ni1 shares faces with 2 Ni, edges with 3 Ca, and corners with 6 Ca. Through their 6 O, Ni2 and Ni3 each share faces with 2 Ni, edges with 6 Ca, and corners with 6 Ca. Through their 6 O, Ni4 and Ni5 each share faces with 6 Ca and 2 Ni, and corners with 6 Ca.", "Another structure of this formula, one built by analogy with a form of Ba₆Ni₅O₁₅, in space group R32, lies 10 meV per atom above the crystal.", "Against the structure on which the magnetic orders were first compared, the lowest one's relaxation shifts atoms by up to 0.12 Å.", "Occupations of the d shells' natural orbitals, out of 1 for each spin, with U = 2.4 eV on Ni: Ni1, 1.00, 0.99 × 2, 0.54 × 2 in both spins; Ni2, majority 1.00 × 3, 0.55, 0.54 and minority 1.00 × 2, 0.99, 0.53 × 2; Ni3, majority 1.00 × 3, 0.55, 0.53 and minority 1.00 × 2, 0.99, 0.54, 0.53; Ni5, majority 1.00 × 2, 0.99 × 2, 0.59 and minority 1.00, 0.99 × 2, 0.38, 0.28. Other sites are left out.", "The electrons with a U may settle in several states, and this is the lowest that a search found in this cell. The orbitals with a U have less symmetry than the starting structure, and the atoms were free to follow.", "The band gap is indirect, from the zone-boundary point k = (0.5, 0, 0) to the zone-boundary point k = (0, 0.5, 0.5). The least direct gap lies at the zone-boundary point k = (0, 0.5, 0.5). Here k is in the reciprocal axes of the conventional cell."]}, "run_times": {"relaxation_and_ground_state": ["The learned potential PET-OMat, first guess at the structure, which DFT may not use (26 atoms): 9 s on 4 vCPUs (Intel Xeon).", "r²SCAN+U single point, 15 runs (26 atoms): from 24 s to 2.1 min (both of those: 32 k-points, spin-polarised) on 4 vCPUs, summing to 19 min.", "r²SCAN+U single point, 26 runs: from 12 s (26 atoms, 75 k-points, light settings) to 96 s (52 atoms, 60 k-points, spin-polarised) on 16 vCPUs (AMD EPYC), summing to 18 min.", "r²SCAN+U search for the lowest filling of the orbitals, 3 runs (26 atoms, spin-polarised, light settings): from 70 s (12 k-points) to 4.2 min (3×3×3 k-mesh) on 4 vCPUs, summing to 9.0 min.", "r²SCAN+U search for the lowest filling of the orbitals (52 atoms, 6 k-points, spin-polarised, light settings): 40 s on 16 vCPUs (AMD EPYC).", "r²SCAN+U relaxation, 9 runs (spin-polarised): from 33 s (26 atoms, 80 k-points, 7 steps) to 8.7 min (52 atoms, 36 k-points, 11 steps) on 16 vCPUs (AMD EPYC), summing to 21 min.", "r²SCAN+U single point, 4 runs (spin-polarised, light settings): from 37 s (26 atoms, 80 k-points) to 32 min (104 atoms, 32 k-points) on 16 vCPUs (AMD EPYC), summing to 39 min.", "r²SCAN+U single point (52 atoms, 40 k-points, spin-polarised, light settings): 7.2 min on 32 vCPUs (AMD EPYC).", "r²SCAN+U relaxation, with its SCF unconverged (52 atoms, 36 k-points, spin-polarised): 6.5 min on 16 vCPUs (AMD EPYC).", "r²SCAN+U relaxation (52 atoms, 36 k-points, spin-polarised, 18 steps): 67 min on 32 vCPUs (AMD EPYC).", "r²SCAN+U single point with band energies, 2 runs (52 atoms, 60 k-points, spin-polarised): 3.3 min (bands at 47 k-points) and 4.2 min (bands at 96 k-points) on 16 vCPUs (AMD EPYC).", "Together these used 66 vCPU-hours."]}}